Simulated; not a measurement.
{"formula": "Sn(OH)Br", "space_group": "C2/m", "property": "band gap", "method": {"name": "HSE06, without phonons or spin–orbit coupling, but for the values that name the coupling", "program": "dft", "known_error": "In our tests on 31 oxides and halides of Zn, Cd, Ga, In, Ge, Sn or Sb, HSE06's gap was nearly always narrower than the measured one, by 0.55 eV on average."}, "notes": ["HSE06's band edges were sought on its k-mesh, at points where the ground state's bands lie at or near their edges, and where its own levels pointed to a narrower gap. So a place that symmetry doesn't fix is usually taken from those bands, and is only rough.", "The change that spin–orbit coupling makes to the gap is from HSE06 made self-consistent with it.", "Coordinates of k are in the reciprocal axes of the conventional cell."], "structure": {"cell": {"a": 11.318, "b": 3.935, "c": 7.687, "beta": 120.89}, "sites": [["Sn", "4i", 0.1555, 0, 0.259], ["O", "4i", 0.2089, 0, 0.5778], ["H", "4i", 0.1323, 0, 0.6012], ["Br", "4i", 0.4395, 0, 0.216]], "relaxed_in": "r²SCAN+rVV10", "starting_structure": "a calculated one, made by putting other elements into a structure from the Materials Project or the Crystallography Open Database and relaxing it with the learned potential PET-OMat"}, "values": {"band_gap_eV": 2.81, "gap_type": "indirect, but nearly direct", "valence_top_at": "near k = (0.97, 0.1, −0.3)", "conduction_bottom_at": "near k = (0.94, 0, −0.59)", "least_direct_gap_eV": 2.84, "least_direct_gap_at": "near k = (1.03, 0, −0.37)", "band_gap_with_spin_orbit_eV": 2.77, "gap_type_with_spin_orbit": "indirect", "least_direct_gap_with_spin_orbit_eV": 2.8}, "ground_state": {"method": "r²SCAN+rVV10", "program": "dft", "energy_above_hull_meV_per_atom": 6, "band_gap_eV": 2.36, "band_gap_with_spin_orbit_eV": 2.32, "magnetic_order": "none"}, "notes_on_the_results": {"notes": ["At their nearest, the two edges' k-points lie 0.18 Å⁻¹ apart."]}, "run_times": {"this_property": ["HSE06 single point with band energies, 2 runs (8 atoms): 6 s (30 k-points, bands at 3 k-points) and 10 s (72 k-points, bands at 5 k-points) on 16 vCPUs.", "HSE06+SOC single point with band energies (8 atoms, 30 k-points, bands at 3 k-points): 42 s on 16 vCPUs (Intel Xeon).", "Together these used 15 vCPU-minutes."]}}